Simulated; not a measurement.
{"formula": "MnCuZn2", "space_group": "Fm-3m", "property": "plasma frequency and Fermi velocity", "method": {"name": "r²SCAN", "program": "The DFT code and BoltzTraP2 26.3.1", "known_error": "In our tests on 28 metals, its plasma frequencies missed the measured ones by 13% in the median and were mostly too high, most of all in the magnets Fe and FeSn, at 1.7 and 2.6 times the measured."}, "notes": ["BoltzTraP2 interpolated the bands from 145 irreducible k-points. The sums over the Fermi surface are at 300 K, without spin–orbit coupling. The plasma frequency is Drude's, unscreened. All electrons are taken to have one mean free path λ, which isn't calculated. Correlations that make electrons heavier are left out.", "These are the figures of the magnetic order that is given, and can change much with that order.", "The remaining notes are on the crystal's structure and ground state.", "r²SCAN can give a metal moments that are too large, or that the real one lacks, and can choose the wrong order."], "values": {"plasma_frequency_eV": 7.41, "rms_fermi_velocity_1e5_m_per_s": 9.11, "resistivity_times_mean_free_path_1e-16_ohm_m2": 9.33, "spin_polarisation_of_current_percent": 62}, "structure": {"cell": {"a": 5.962}, "sites": [["Mn", "4a", 0, 0, 0], ["Cu", "4b", 0.5, 0.5, 0.5], ["Zn", "8c", 0.25, 0.25, 0.25]], "relaxed_in": "r²SCAN", "starting_structure": "a calculated one from the Open Quantum Materials Database"}, "ground_state": {"method": "r²SCAN", "program": "dft", "energy_above_hull_meV_per_atom": 28, "magnetic_order": "ferromagnetic"}, "notes_on_the_results": {"notes": ["The mean plasma frequency is 6.67 eV for the majority spin and 3.23 eV for the minority spin, which add in squares. In these sums the two spins have 0.13 and 0.21 states per eV and atom, with root-mean-square velocities of 13.2 and 5.07 × 10⁵ m/s. With one relaxation time, the current's spin polarisation is 62%, in favour of the majority spin."]}, "run_times": {"this_property": ["r²SCAN single point with band energies, 3 runs (4 atoms, 16×16×16 k-mesh, spin-polarised): from 17 s (bands at 56 k-points) to 19 s (bands at 320 k-points) on 4 vCPUs (AMD EPYC), summing to 53 s.", "BoltzTraP2, band interpolation and Boltzmann transport, 2 runs (4 atoms, 7 bands): 11 s (56 irreducible k-points) and 11 s (145 irreducible k-points) on 4 vCPUs (AMD EPYC).", "Together these used 5.0 vCPU-minutes."]}}